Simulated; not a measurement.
{"formula": "Cs2InPu3O12", "space_group": "R-3m", "property": "magnetic ground state among collinear orders", "method": {"name": "r²SCAN", "program": "dft", "known_error": "On compounds of Ce, Yb and the actinides in our tests, it told rightly whether a magnet has a net moment or is an antiferromagnet in 29 of 41, and gave moments to 30 of 43 that have no magnetic order."}, "notes": ["The moments are spins alone, and a site's is that within a sphere whose radius is about 0.4 of its atom's shortest bond.", "A label such as O1 counts that element's sites, in the structure's order.", "The values with spin–orbit coupling rest on a further run, with no atom moved and the spins started along c. All the others leave it out. A small change in an actinide's spin doesn't show that the coupling matters little.", "A partly filled 5f shell has several states in r²SCAN, and a calculation can end in one that is up to 0.1 eV per atom above the lowest, with another gap and another ranking of the magnetic orders.", "The moments on plutonium are the spins alone, without the orbital moment, which opposes the spin and is usually as large or larger. The real moments on plutonium, and their order, may be quite different, or they may vanish.", "r²SCAN puts the filled 5f levels of plutonium too high and the empty ones too low, so the real gap may be much wider than r²SCAN's, as it was by 1.5 to 2 eV in our tests of three dioxides.", "With spin–orbit coupling a gap in r²SCAN is usually too narrow, so it needn't be nearer the real one than the gap without."], "caution": "Some of these results are doubtful; see the notes after them.", "values": {"magnetic_order": "ferromagnetic", "kind_of_order_is_decided_in_this_method": false, "net_moment_μB_per_formula_unit": 5.0, "magnetisation_T": 0.18, "site_moments_μB": {"Pu": [1.87, 1.2], "O1": [-0.08, -0.12], "O2": [-0.07, -0.11]}, "with_spin_orbit": {"sizes_of_spin_moments_μB": {"Pu": {"from": 1.12, "to": 1.72}}, "net_spin_moment_μB_per_formula_unit": 4.77}, "without_it_on_the_same_k_points": {"sizes_of_spin_moments_μB": {"Pu": {"from": 1.2, "to": 1.87}}, "net_spin_moment_μB_per_formula_unit": 5.0}, "list_of_orders_from_another_structure_or_filling": [{"order": "spins opposed in none of the Pu–Pu pairs at 3.94 Å, all at 6.45 Å and none at 6.83 Å", "energy_meV_per_magnetic_atom": -3.1}, {"order": "parallel spins", "energy_meV_per_magnetic_atom": 0}, {"order": "spins opposed in 2/3 of the Pu–Pu pairs at 3.94 Å, 2/3 at 6.45 Å and 1/3 at 6.83 Å", "energy_meV_per_magnetic_atom": 7.0}, {"order": "spins opposed in 2/3 of the Pu–Pu pairs at 3.94 Å, 1/3 at 6.45 Å and 1/3 at 6.83 Å", "energy_meV_per_magnetic_atom": 8.3}]}, "structure": {"cell": {"a": 7.909, "c": 18.114}, "sites": [["Cs", "6c", 0, 0, 0.3767], ["In", "3a", 0, 0, 0], ["Pu", "9d", 0.5, 0, 0.5], ["O", "18h", 0.1267, 0.8733, 0.1875], ["O", "18h", 0.1311, 0.8689, 0.9354]], "relaxed_in": "r²SCAN", "starting_structure": "a calculated one from the Alexandria database"}, "ground_state": {"method": "r²SCAN", "program": "dft", "energy_above_hull_meV_per_atom": 54}, "notes_on_the_results": {"notes": ["By their coarse meshes of k-points, the list's energies can be several meV off.", "The runs in the list of orders had another structure, spin state or filling of the orbitals than the ground state, so their energies don't measure the coupling of its spins.", "The magnetic order is undecided, since an order that lay near or below parallel spins in rougher runs has no final run on this structure. The values are for the lowest that has one. The pairs that O bridges at over 140° are Pu–O–Pu at 3.95 Å (141°).", "This is the lowest state found from seven collinear starts. The list's distances and energies, per Pu, are from rougher runs with fewer k-points, on the structure to which parallel spins first relaxed. With the two compared states relaxed and with the full k-points, the best other state (spins opposed in 2/3 of the pairs at 3.94 Å, 2/3 at 6.45 Å and 1/3 at 6.83 Å) lies 14.9 meV per Pu higher. The list leaves out further states, from +9.9 up. In the list, the states at −3.1 and 0 are metals.", "Parallel spins gain 90 meV per Pu by a distortion that changes the crystal's symmetry, to which an opposed order led. Much of that gain may come from another filling of the f orbitals, and not from the atoms' moves.", "A distortion to a lower symmetry strains the crystal by up to 0.6% and shifts atoms by up to 0.09 Å, which is averaged out in the structure that is given. Before that averaging, 1/3 of Pu has 6 O (2 at 1.96 and 4 at 2.01 Å) and 2/3 has 6 O (2 at 1.89, 2 at 2.10 and 2 at 2.19 Å).", "Another order, which lay 3.1 meV per Pu below parallel spins in the rougher runs, has no final run on this state's structure. So their lead may be smaller."]}}